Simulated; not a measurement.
{"formula": "KNaZrCl6", "space_group": "P-31c", "property": "refractive index and optical absorption", "method": {"name": "r²SCAN+rVV10 by independent particles, moved to HSE06's gap, without excitons, local fields, phonons or spin–orbit coupling", "program": "dft", "known_error": "In our tests on 54 crystals with direct gaps over 1.2 eV, it missed the refractive index measured below the gap by 3% on average, while Abbe numbers were about a quarter too high, and absorption near the edge was often only half the measured."}, "notes": ["The onsets rest on HSE06's gap, which is too narrow in such halides, and leave out excitons, which lower a real edge and so take back part of that error. In our tests on five, that gap lay from 1.5 eV under the measured edge of absorption to 0.3 above it.", "The remaining notes are on the crystal's structure and ground state.", "The gap of a halide in r²SCAN+rVV10 is typically 25 to 35% too narrow, by our tests."], "values": {"refractive_index_at_long_wavelengths": 1.7, "electronic_permittivity": 2.91, "refractive_index_at_589_nm": 1.74, "birefringence_at_long_wavelengths": 0.002, "birefringence_at_589_nm": 0.002, "abbe_number": 28, "onset_of_direct_absorption_at_1_per_μm_eV": 5.17, "onset_above_band_gap_eV": 0.02, "onset_of_direct_absorption_at_10_per_μm_eV": 5.21, "direct_absorption_at_589_nm_per_μm": 0, "efficiency_of_an_ideal_solar_cell_0.5_μm_thick_by_direct_absorption_percent": 0.0}, "structure": {"cell": {"a": 6.894, "c": 12.684}, "sites": [["K", "2b", 0, 0, 0], ["Na", "2c", "1/3", "2/3", 0.25], ["Zr", "2d", "2/3", "1/3", 0.25], ["Cl", "12i", 0.031, 0.3842, 0.6368]], "relaxed_in": "r²SCAN+rVV10", "starting_structure": "a calculated one from the Alexandria database"}, "ground_state": {"method": "r²SCAN+rVV10", "program": "dft", "energy_above_hull_meV_per_atom": 17, "magnetic_order": "none"}, "notes_on_the_results": {"notes": ["Every transition is moved up by 0.93 eV, which makes the least direct gap 5.17 eV, as in HSE06. The band gap in HSE06 is 5.15 eV, and without phonons nothing is absorbed between the two.", "The transition across r²SCAN+rVV10's least direct gap, at M, is weak: its Kane energy 2|p|²/m is 0.13 eV, as a mean over polarisations (0.17 across c and 0.07 along c). That is summed over the 2 transitions within about 0.03 eV of the lowest. The first transition at that point whose mean Kane energy is 1 eV or more lies 0.40 eV higher. But absorption is strong just above that gap, so the transition across the least direct gap doesn't describe the edge.", "Up to 12 eV, the mean ε₂, smoothed by 0.1 eV, has peaks of 6.4 at 5.7 eV, 0.41 at 6.7 eV, 4.2 at 8.0 eV and 4.9 at 9.0 eV."]}, "run_times": {"this_property": ["HSE06 single point with band energies (18 atoms, 12 k-points, bands at 5 k-points): 27 s on 16 vCPUs (AMD EPYC).", "r²SCAN+rVV10 single point with independent-particle optics (18 atoms, 48 k-points, 174 bands, k·p interpolation between the k-points): 67 s on 4 vCPUs (Intel Xeon).", "r²SCAN+rVV10 single point with independent-particle optics (18 atoms, 48 k-points, 1 k-point for the optics, 55 empty bands): 43 s on 4 vCPUs (Intel Xeon).", "Together these used 15 vCPU-minutes."]}}